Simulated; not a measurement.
{"formula": "NaTl3Np2S6", "space_group": "C2/m", "property": "relaxed structure and formation energy", "method": {"name": "r²SCAN+rVV10", "program": "dft", "known_error": "On compounds of Pa to Cm in our tests, with or without rVV10, it missed over 50 measured formation enthalpies by 0.07 to 0.08 eV per atom and 147 volumes by 2.2% on average."}, "notes": ["A learned potential took the relaxation's first steps, and DFT finished it. No distortion of lower symmetry was looked for, except any that an order of spins or orbitals brings, so the crystal may be unstable against one.", "The values with spin–orbit coupling rest on a further run, with no atom moved and the spins started along c. All the others leave it out. With Pa to Cm we haven't tested the coupling's effect on the formation energy against measurement, and it can differ much between functionals and between programs.", "The hull is built from a list of measured and predicted phases of these elements, in the same method. Most of those were relaxed by a learned potential and then loosely by DFT, which in a few left the potential's cell as it was.", "In our tests the cohesive energies of Th to Cm missed by up to 1 eV per atom.", "Without spin–orbit coupling, which lowers free atoms of Tl, Pb, Bi and Po, the cohesive energy is too high.", "A label such as Tl1 counts that element's sites, in the structure's order.", "The formation energy is relative to bcc Na, hcp Tl, α-Np and orthorhombic S₈.", "Our list of phases has no other structure of this formula, so none was compared.", "A partly filled 5f shell has several states in r²SCAN, and a calculation can end in one that is up to 0.1 eV per atom above the lowest, with another gap and another ranking of the magnetic orders.", "The moments on neptunium are the spins alone, without the orbital moment, which opposes the spin and is usually as large or larger. The real moments on neptunium, and their order, may be quite different, or they may vanish.", "Neptunium has no stable isotope, so this crystal is radioactive.", "With spin–orbit coupling a gap in r²SCAN+rVV10 is usually too narrow, so it needn't be nearer the real one than the gap without.", "r²SCAN+rVV10 can choose the wrong magnetic order, or give one to a crystal that really has none."], "values": {"formation_energy_eV_per_atom": -1.275, "energy_above_hull_meV_per_atom": 41, "cohesive_energy_eV_per_atom": 4.32, "band_gap_eV": 0.68, "gap_is_direct": false, "least_direct_gap_eV": 0.74, "density_g_per_cm3": 6.91, "volume_Å3_per_atom": 26.08, "magnetic_order": "antiferromagnetic", "kind_of_order_is_decided_in_this_method": true, "net_moment_μB_per_formula_unit": 0.0, "formation_energy_with_spin_orbit_eV_per_atom": -1.232, "band_gap_with_spin_orbit_eV": 0.58, "dimensions_of_bonding": 3, "is_polar": false, "nearest_neighbours_Å": {"Np–S": 2.54, "Na–S": 2.86, "Tl–S": 3.15}, "neighbours": {"Na": "6 S (4 at 2.86 and 2 at 3.00 Å) [NaS₆ octahedron, angles 83 to 97°]", "Tl1": "6 S (4 at 3.15 and 2 at 3.25 Å)", "Tl2": "6 S (3 at 3.16, 1 at 3.20 and 2 at 3.34 Å) [TlS₆ octahedron, angles 74 to 105°]", "Np": "6 S at 2.54 to 2.77 Å [NpS₆ octahedron, angles 82 to 96°]", "S1": "2 Np at 2.72 Å (96° apart), 1 Na at 3.00 Å and 3 Tl (2 at 3.16 and 1 at 3.20 Å)", "S2": "3 Np (1 at 2.76 and 2 at 2.77 Å) and 3 Tl (1 at 3.25 and 2 at 3.34 Å)", "S3": "1 Np at 2.54 Å, 2 Na at 2.86 Å and 3 Tl (2 at 3.15 and 1 at 3.16 Å)"}, "shortest_distances_of_other_pairs_Å": {"Tl–Tl": 3.88, "Na–Np": 3.97}, "lowest_mixture_of_other_formulas": [{"formula": "Tl4NpS4", "space_group": "C2/m", "share_of_atoms": 0.562, "formation_energy_eV_per_atom": -0.96, "structure_is_from": "Alexandria"}, {"formula": "Na2NpS3", "space_group": "C2/m", "share_of_atoms": 0.25, "formation_energy_eV_per_atom": -1.717, "structure_is_by_analogy": true}, {"formula": "Np3S5", "space_group": "Pnma", "share_of_atoms": 0.125, "formation_energy_eV_per_atom": -2.07, "structure_is_from": "the Materials Project"}, {"formula": "NpS3", "space_group": "P2_1/m", "share_of_atoms": 0.062, "formation_energy_eV_per_atom": -1.421, "structure_is_by_analogy": true}], "energy_above_that_mixture_meV_per_atom": 41}, "structure": {"cell": {"a": 18.795, "b": 4.055, "c": 8.713, "beta": 109.53}, "sites": [["Na", "2a", 0, 0, 0], ["Tl", "2c", 0, 0, 0.5], ["Tl", "4i", 0.3466, 0, 0.1727], ["Np", "4i", 0.3344, 0, 0.6798], ["S", "4i", 0.169, 0, 0.1145], ["S", "4i", 0.179, 0, 0.5454], ["S", "4i", 0.4772, 0, 0.7569]], "relaxed_in": "r²SCAN+rVV10", "before_relaxation": {"source": "a calculated one from the Alexandria database", "space_group": "C2/m", "cell": {"a": 18.935, "b": 4.049, "c": 8.805, "beta": 109.17}, "sites": [["Na", "2a", 0, 0, 0], ["Tl", "2c", 0, 0, 0.5], ["Tl", "4i", 0.3448, 0, 0.1682], ["Np", "4i", 0.3325, 0, 0.6744], ["S", "4i", 0.17, 0, 0.1234], ["S", "4i", 0.1799, 0, 0.5431], ["S", "4i", 0.4744, 0, 0.7527]]}}, "notes_on_the_results": {"notes": ["Through its 6 S, Na shares edges with 2 Na, 6 Tl and 4 Np, and corners with 6 Tl. Through its 6 S, Tl1 shares edges with 2 Na, 6 Tl and 4 Np, and corners with 4 Na and 2 Np. Through its 6 S, Tl2 shares edges with 2 Na, 6 Tl and 4 Np, and corners with 1 Na and 5 Np. Through its 6 S, Np shares edges with 2 Na, 6 Tl and 4 Np, and corners with 6 Tl.", "Its gap is called direct or indirect in the zone of the magnetic cell, which is twice as large as the crystal's primitive cell and folds its bands. r²SCAN puts the filled 5f levels of neptunium too high and the empty ones too low, so the real gap may be much wider than r²SCAN's.", "Spin–orbit coupling changes the gap by at most a third, and on average narrows the direct gaps by under a third of the least one, so the bands are taken not to be inverted by it."]}, "run_times": {"relaxation_and_ground_state": ["The learned potential PET-OMat, first guess at the structure, which DFT may not use (12 atoms): 10 s on 4 vCPUs (AMD EPYC).", "r²SCAN+rVV10 single point (12 atoms, 36 k-points, spin-polarised): 7.2 min on 4 vCPUs (Intel Xeon).", "r²SCAN+rVV10 single point, 17 runs: from 13 s (12 atoms, 108 k-points, light settings) to 7.3 min (48 atoms, 36 k-points, spin-polarised, light settings) on 16 vCPUs, summing to 54 min.", "r²SCAN+rVV10 relaxation, 6 runs (spin-polarised): from 5.0 min (12 atoms, 64 k-points, 11 steps) to 13 min (24 atoms, 36 k-points, 9 steps) on 16 vCPUs (Intel Xeon), summing to 51 min.", "r²SCAN+rVV10 single point with band energies, 4 runs (24 atoms, spin-polarised): from 3.0 min (18 k-points, bands at 13 k-points) to 20 min (80 k-points, bands at 150 k-points) on 16 vCPUs (Intel Xeon), summing to 47 min.", "r²SCAN+rVV10+SOC single point with band energies, 2 runs (24 atoms, 18 k-points): 22 min (bands at 13 k-points) and 1.8 h (with a search for the band edges over many further k-points) on 16 vCPUs (Intel Xeon).", "Together these used 76 vCPU-hours."]}}